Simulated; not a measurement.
{"formula": "Cr3Co3B8", "space_group": "Pmm2", "property": "magnetic moments under pressure", "method": {"name": "r²SCAN, from cells of slightly less and more volume with the shape and atoms relaxed, at 0 K", "program": "dft", "known_error": "In our tests of r²SCAN on three strongly magnetic metals, the net moment's fall with pressure was within 12% of the measured one in two of them, but three times too small in YFe₂, and in 29 crystals whose d ln m/d ln V was 1 or more, another meta-GGA found no magnetic order in half, and typically differed by a factor of two in the rest."}, "notes": ["The remaining notes are on the crystal's structure and ground state.", "r²SCAN puts the magnetic metals Cr, Fe and Co too low in energy beside many of their compounds, so one that has been made can seem unstable, most of all where that element is among its competing phases."], "caution": "Some of these results are doubtful; see the notes after them.", "structure": {"cell": {"a": 2.917, "b": 2.952, "c": 12.413}, "sites": [["Cr", "1a", 0, 0, 0], ["Cr", "1b", 0, 0.5, 0.1894], ["Cr", "1c", 0.5, 0, 0.6818], ["Co", "1a", 0, 0, 0.3712], ["Co", "1d", 0.5, 0.5, 0.5001], ["Co", "1d", 0.5, 0.5, 0.8631], ["B", "1a", 0, 0, 0.5351], ["B", "1a", 0, 0, 0.8284], ["B", "1b", 0, 0.5, 0.6124], ["B", "1b", 0, 0.5, 0.7514], ["B", "1c", 0.5, 0, 0.1198], ["B", "1c", 0.5, 0, 0.2588], ["B", "1d", 0.5, 0.5, 0.0394], ["B", "1d", 0.5, 0.5, 0.3357]], "relaxed_in": "r²SCAN", "starting_structure": "a calculated one, made by putting other elements into a structure from the Materials Project or the Crystallography Open Database and relaxing it with the learned potential PET-OMat"}, "values": {"log_moment_slope_with_log_volume": 6.65, "hydrostatic_bulk_modulus_GPa": 300}, "ground_state": {"method": "r²SCAN", "program": "dft", "energy_above_hull_meV_per_atom": 25, "magnetic_order": "ferrimagnetic", "kind_of_order_is_decided_in_this_method": false}, "notes_on_the_results": {"notes": ["With 2% less and more volume (steps of 0.02 in ln V), and the shape and atoms relaxed, in the same magnetic order, the pressure changes by +6.29 and −5.73 GPa, which is a bulk modulus of 300 GPa. Each 1% of volume changes a by 0.39%, b by 0.32% and c by 0.29%.", "The integral of the spin density's size, which is 0.15 μB per atom, changes by −11.66% when squeezed and by +14.94% when stretched, so d ln m/d ln V is 6.65. The net moment changes by −0.037 and +0.038 μB per formula unit.", "Its elastic constants didn't settle whether the structure is mechanically stable, and these results are for it with its symmetry kept.", "The remaining notes are on the crystal's structure and ground state.", "The magnetic order is undecided, since the lowest states are too close to rank with confidence. DFT often gives a metal weak moments that the real one lacks, so this one's may not be real."]}, "run_times": {"this_property": ["r²SCAN relaxation in a fixed cell, 6 runs (28 atoms, 432 k-points, spin-polarised): from 1.9 min (2 steps) to 3.9 min (4 steps) on 16 vCPUs (AMD EPYC), summing to 18 min."]}}